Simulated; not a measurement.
{"formula": "ZrFeRh4Zn2", "space_group": "P4/mmm", "property": "magnetic ground state among collinear orders", "method": {"name": "r²SCAN", "program": "dft", "known_error": "On metals of V to Ni other than oxides and halides in our tests, it told rightly whether a magnet has a net moment or is an antiferromagnet in 82 of 96, made strong magnets' net moments 14% too large on average, and gave moments to 13 of 22 that have no magnetic order. Its competing phases and elements may have used any of our builds. Put on one zero, their energies agreed within 0.13 meV per atom in nine of ten, but about one magnetic run in fifty ended in another state."}, "notes": ["The moments are spins alone, and a site's is that within a sphere whose radius is about 0.4 of its atom's shortest bond.", "The polarisation is averaged over about 0.1 eV.", "Moments that are too large can reverse the polarisation's sign, as they do in iron.", "In our tests r²SCAN made most magnetic metals' net moments too large, a few by over half. A weak moment can be several times too large, and even a large one may not be real."], "caution": "Some of these results are doubtful; see the notes after them.", "values": {"magnetic_order": "ferromagnetic", "kind_of_order_is_decided_in_this_method": true, "net_moment_μB_per_formula_unit": 4.32, "magnetisation_T": 0.44, "site_moments_μB": {"Zr": -0.1, "Fe": 3.42, "Rh": 0.34}, "spin_polarisation_at_fermi_level_percent": 9, "list_of_orders": [{"order": "parallel spins", "energy_meV_per_magnetic_atom": 0}, {"order": "spins opposed in none of the Fe–Fe pairs at 4.31 Å and half at 6.15 Å", "energy_meV_per_magnetic_atom": 64}, {"order": "spins opposed in none of the Fe–Fe pairs at 4.31 Å and all at 6.15 Å", "energy_meV_per_magnetic_atom": 102}, {"order": "spins opposed in all of the Fe–Fe pairs at 4.31 Å and none at 6.15 Å", "energy_meV_per_magnetic_atom": 157}]}, "structure": {"cell": {"a": 4.308, "c": 6.153}, "sites": [["Zr", "1a", 0, 0, 0], ["Fe", "1d", 0.5, 0.5, 0.5], ["Rh", "4i", 0, 0.5, 0.2635], ["Zn", "1b", 0, 0, 0.5], ["Zn", "1c", 0.5, 0.5, 0]], "relaxed_in": "r²SCAN", "starting_structure": "a calculated one from the Open Quantum Materials Database"}, "ground_state": {"method": "r²SCAN", "program": "dft", "energy_above_hull_meV_per_atom": 0}, "notes_on_the_results": {"notes": ["By their coarse meshes of k-points, the list's energies can be several meV off.", "This is the lowest state found from nine collinear starts. The list's distances and energies, per Fe, are from rougher runs with fewer k-points, on the structure relaxed from parallel spins. With the full k-points, and relaxed only where that promised a gain, the best other state of short period (spins opposed in none of the pairs at 4.31 Å and all at 6.15 Å) lies 103 meV per Fe higher. An order that turns over less often, as with two layers up and two down, or unevenly, as with one spin in four, lies closer to parallel spins, at +64 meV per Fe in the rougher runs, but isn't counted as the best other state. The list leaves out further states, from +162 up."]}}